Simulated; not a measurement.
{"formula": "Li2SrGeO4", "space_group": "P3_121", "property": "electric field gradients and quadrupole couplings", "method": {"name": "r²SCAN", "program": "dft", "known_error": "In our tests on 74 crystals, 83 quadrupole couplings of various elements lay typically 10% from the measured ones, and within 25% four times in five, though small ones can be far off."}, "notes": ["The gradients are for atoms at rest. Vzz is the tensor's principal value of largest size. A coupling is the size of eQVzz/h, for the isotope's tabulated quadrupole moment Q (Stone, IAEA, INDC(NDS)-0833, 2021). A site's number counts its element's sites in the structure's order.", "The remaining notes are on the crystal's structure and ground state.", "The gap in r²SCAN is typically 20 to 30% too narrow, by our tests."], "caution": "Some of these results are doubtful; see the notes after them.", "structure": {"cell": {"a": 5.115, "c": 12.643}, "sites": [["Li", "6c", 0.0692, 0.4127, 0.4205], ["Sr", "3a", 0.415, 0, "1/3"], ["Ge", "3b", 0.2824, 0, "5/6"], ["O", "6c", 0.0453, 0.5069, 0.055], ["O", "6c", 0.0834, 0.7611, 0.4978]], "relaxed_in": "r²SCAN", "starting_structure": "a guess, made by putting other elements into another crystal's structure, and relaxing or resizing it with learned potentials"}, "values": {"sites": {"Li": {"Vzz_1e21_V_per_m2": -0.141, "asymmetry": 0.48, "Vzz_axis": "at 27° to its shortest bond (to O)", "isotope": "7Li", "quadrupole_coupling_size_MHz": 0.136, "highest_NQR_line_MHz": 0.071}, "Sr": {"Vzz_1e21_V_per_m2": 6.23, "asymmetry": 0.96, "isotope": "87Sr", "quadrupole_coupling_size_MHz": 45.9, "highest_NQR_line_MHz": 7.05}, "Ge": {"Vzz_1e21_V_per_m2": 3.09, "asymmetry": 0.5, "isotope": "73Ge", "quadrupole_coupling_size_MHz": 14.6, "highest_NQR_line_MHz": 2.39}, "O1": {"Vzz_1e21_V_per_m2": 8.06, "asymmetry": 0.16, "isotope": "17O", "quadrupole_coupling_size_MHz": 4.99, "highest_NQR_line_MHz": 1.49}, "O2": {"Vzz_1e21_V_per_m2": 8.04, "asymmetry": 0.12, "isotope": "17O", "quadrupole_coupling_size_MHz": 4.98, "highest_NQR_line_MHz": 1.49}}}, "ground_state": {"method": "r²SCAN", "program": "dft", "energy_above_hull_meV_per_atom": 0, "magnetic_order": "none"}, "notes_on_the_results": {"notes": ["Where the asymmetry is near 1, Vzz's sign and axis say little."]}, "run_times": {"this_property": ["r²SCAN single point with electric field gradients (24 atoms, 144 k-points): 26 s on 4 vCPUs (Intel Xeon)."]}}